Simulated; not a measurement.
{"formula": "CaLa5Zn6", "space_group": "Cmmm", "property": "magnetic moments under pressure", "method": {"name": "r²SCAN, from cells of slightly less and more volume with the shape and atoms relaxed, at 0 K", "program": "dft", "known_error": "In our tests of r²SCAN on three strongly magnetic metals, the net moment's fall with pressure was within 12% of the measured one in two of them, but three times too small in YFe₂, and in 29 crystals whose d ln m/d ln V was 1 or more, another meta-GGA found no magnetic order in half, and typically differed by a factor of two in the rest."}, "caution": "Some of these results are doubtful; see the notes after them.", "structure": {"cell": {"a": 5.299, "b": 15.862, "c": 7.473}, "sites": [["Ca", "2a", 0, 0, 0], ["La", "2d", 0, 0, 0.5], ["La", "4i", 0, 0.3368, 0], ["La", "4j", 0, 0.3284, 0.5], ["Zn", "4l", 0, 0.5, 0.2516], ["Zn", "8n", 0, 0.1649, 0.2443]], "relaxed_in": "r²SCAN", "starting_structure": "a calculated one from the Alexandria database"}, "values": {"log_moment_slope_with_log_volume": null, "hydrostatic_bulk_modulus_GPa": 46.7}, "ground_state": {"method": "r²SCAN", "program": "dft", "energy_above_hull_meV_per_atom": 10, "magnetic_order": "ferromagnetic", "kind_of_order_is_decided_in_this_method": false}, "notes_on_the_results": {"notes": ["With 2% less and more volume (steps of 0.02 in ln V), and the shape and atoms relaxed, in the same magnetic order, the pressure changes by +0.97 and −0.90 GPa, which is a bulk modulus of 46.7 GPa. Each 1% of volume changes a by 0.34%, b by 0.32% and c by 0.33%.", "The integral of the spin density's size, which is 0.08 μB per atom, changes by −2.14% when squeezed and by +0.76% when stretched. Those make no single slope, as where the spin state changes. The squeezed side alone gives a d ln m/d ln V of 1.07 and the stretched side 0.38, and neither counts as a result.", "The remaining notes are on the crystal's structure and ground state.", "The magnetic order is undecided, since the lowest states are too close to rank with confidence. DFT often gives a metal weak moments that the real one lacks, so this one's may not be real."]}, "run_times": {"this_property": ["r²SCAN relaxation in a fixed cell, 8 runs (12 atoms, 320 k-points, spin-polarised): from 60 s (2 steps) to 1.9 min (4 steps) on 16 vCPUs (AMD EPYC), summing to 11 min."]}}